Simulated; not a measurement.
{"formula": "Bi5Ga2O12", "space_group": "C2/m", "property": "plasma frequency and Fermi velocity", "method": {"name": "r²SCAN", "program": "The DFT code and BoltzTraP2 26.3.1", "known_error": "In our tests on 28 metals, its plasma frequencies missed the measured ones by 13% in the median and were mostly too high, most of all in the magnets Fe and FeSn, at 1.7 and 2.6 times the measured."}, "notes": ["BoltzTraP2 interpolated the bands from 632 irreducible k-points. The sums over the Fermi surface are at 300 K, without spin–orbit coupling. The plasma frequency is Drude's, unscreened. All electrons are taken to have one mean free path λ, which isn't calculated. Correlations that make electrons heavier are left out.", "These are the figures of the magnetic order that is given, and can change much with that order.", "The remaining notes are on the crystal's structure and ground state.", "Without a U, r²SCAN can turn an insulating oxide or halide with moments into a metal.", "r²SCAN can give a metal moments that are too large, or that the real one lacks, and can choose the wrong order."], "caution": "The crystal's structure or ground state is in some doubt; see the notes after the results.", "structure": {"cell": {"a": 12.502, "b": 6.081, "c": 7.065, "beta": 107.21}, "sites": [["Bi", "2a", 0, 0, 0], ["Bi", "4i", 0.3152, 0, 0.6605], ["Bi", "4i", 0.3177, 0, 0.1504], ["Ga", "4h", 0, 0.2355, 0.5], ["O", "4i", -0.0005, 0, 0.3105], ["O", "4i", 0.5002, 0, 0.6862], ["O", "8j", 0.1309, 0.235, 0.0679], ["O", "8j", 0.1636, 0.2719, 0.5862]], "relaxed_in": "r²SCAN", "starting_structure": "a calculated one from the Alexandria database"}, "values": {"plasma_frequency_eV": 0.93, "rms_fermi_velocity_1e5_m_per_s": 1.13, "resistivity_times_mean_free_path_1e-16_ohm_m2": 72.8, "lowest_plasma_frequency_eV": 0.57, "highest_plasma_frequency_eV": 1.32, "resistivity_times_mean_free_path_along_best_axis_1e-16_ohm_m2": 40.8, "resistivity_times_mean_free_path_along_worst_axis_1e-16_ohm_m2": 165, "spin_polarisation_of_current_percent": -83}, "ground_state": {"method": "r²SCAN", "program": "dft", "energy_above_hull_meV_per_atom": 61, "magnetic_order": "ferromagnetic", "kind_of_order_is_decided_in_this_method": false}, "notes_on_the_results": {"notes": ["The plasma frequency is 1.32 eV along b, 0.72 at 29° from c and 0.57 at 29° from the normal to the bc plane, with a root mean square of 0.93.", "The resistivity times λ is 40.8 × 10⁻¹⁶ Ω m² along b, 94.2 at 28° from c and 165 at 28° from the normal to the bc plane, with a harmonic mean of 72.8.", "The mean plasma frequency is 0.27 eV for the majority spin and 0.89 eV for the minority spin, which add in squares. In these sums the two spins have 0.04 and 0.31 states per eV and atom, with root-mean-square velocities of 1.03 and 1.14 × 10⁵ m/s. With one relaxation time, the current's spin polarisation is 83%, in favour of the minority spin.", "The remaining notes are on the crystal's structure and ground state.", "The magnetic order is undecided, since the lowest states are too close to rank with confidence.", "By the formula's charges, its Bi has a partly filled s shell, so in the real crystal those ions may split into two valences, and have no moments. In our tests the lowest forms of BaBiO₃, SrBiO₃ and BiO₂ had two Bi sites and no moments."]}, "run_times": {"this_property": ["r²SCAN single point with band energies, 6 runs (19 atoms, 336 k-points, spin-polarised): from 36 s (bands at 88 k-points) to 62 s (bands at 320 k-points) on 16 vCPUs (AMD EPYC), summing to 5.2 min.", "BoltzTraP2, band interpolation and Boltzmann transport, 3 runs (19 atoms, 7 bands): from 3 s (266 irreducible k-points) to 4 s (632 irreducible k-points) on 4 vCPUs (Intel Xeon), summing to 11 s.", "Together these used 84 vCPU-minutes."]}}